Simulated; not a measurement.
{"formula": "Sr2NiZrO6", "space_group": "Fm-3m", "property": "spin–orbit splittings at the band edges", "method": {"name": "r²SCAN with spin–orbit coupling", "program": "dft", "known_error": "In our tests on 11 semiconductors with no atom heavier than tellurium, r²SCAN's split-off energies were typically 5% under the measured ones (in Carrier and Wei, arXiv:cond-mat/0403409), while its gaps are usually too narrow, and its spin splittings have had only one test against measurement (Sakano et al., arXiv:1205.3005)."}, "notes": ["The bands, and so the gap, were made self-consistent with spin–orbit coupling, with no atom moved.", "The crystal has an inversion, which with time reversal keeps every level twofold, so no band's spins are split.", "Coordinates of k are in the reciprocal axes of the conventional cell.", "The remaining notes are on the crystal's structure and ground state.", "In a compound of low-spin Fe, Co or Ni without moments, the gap in r²SCAN+U can be too wide as well as too narrow."], "values": {"r²SCAN_gap_without_the_coupling_eV": 1.08, "r²SCAN_gap_with_the_coupling_eV": 1.07, "valence_top_at": "Γ", "conduction_bottom_at": "near k = (0.83, 0, 0)", "valence_split_off_energy_eV": 0.019, "valence_spin_splitting_meV": 0, "valence_spin_splitting_coefficient_α_eV_Å": 0, "conduction_spin_splitting_meV": 0, "conduction_spin_splitting_coefficient_α_eV_Å": 0}, "structure": {"cell": {"a": 7.844}, "sites": [["Sr", "8c", 0.25, 0.25, 0.25], ["Ni", "4a", 0, 0, 0], ["Zr", "4b", 0.5, 0.5, 0.5], ["O", "24e", 0.2379, 0, 0]], "relaxed_in": "r²SCAN+U (U = 2.4 eV on Ni)", "starting_structure": "a calculated one from the Alexandria database"}, "ground_state": {"method": "r²SCAN+U", "program": "dft", "energy_above_hull_meV_per_atom": 53, "magnetic_order": "none"}, "notes_on_the_results": {"notes": ["Without the coupling, the valence edge at Γ is a threefold level. With it, the edge there is fourfold, counting spins, and a twofold level lies 19 meV lower, which is the split-off energy.", "Without the coupling, the conduction edge isn't a threefold level that lies clear of the other bands, so it gets no split-off energy."]}, "run_times": {"this_property": ["r²SCAN single point, 2 runs (10 atoms): 5 s (4×4×4 k-mesh) and 7 s (7×7×7 k-mesh) on 4 vCPUs (AMD EPYC).", "r²SCAN single point with band energies, 2 runs (10 atoms, 4×4×4 k-mesh): 6 s (bands at 6 k-points) and 7 s (bands at 33 k-points) on 4 vCPUs (AMD EPYC).", "r²SCAN+SOC single point with band energies (10 atoms, 4×4×4 k-mesh, with a search for the band edges over many further k-points): 6 s on 16 vCPUs (AMD EPYC).", "Together these used 3.3 vCPU-minutes."]}}